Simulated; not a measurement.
{"formula": "Ba4Hf3S10", "space_group": "I4/mmm", "property": "infrared spectrum", "method": {"name": "r²SCAN+rVV10, from the harmonic vibrations at Γ and the Born charges, with the response to a field in r²SCAN", "program": "dft", "known_error": "In our tests of r²SCAN on 200 measured infrared and Raman lines of 41 crystals, half of the frequencies were within 1.6% and nine in ten within 7%, soft ones worst, but no intensity was compared with a measurement."}, "notes": ["By symmetry, the optical modes are 6A1g + B1g + 7Eg, seen in Raman spectra alone; 7A2u + 9Eu, seen in infrared spectra alone; and 2B2u, seen in neither.", "The lines are at their harmonic, transverse frequencies. Stability away from Γ wasn't calculated. Intensities are areas, averaged over directions and for a mole of the formula as it's written. A relative one has the largest as 100, and is null where symmetry forbids the line. Brackets give the direction of the field that is absorbed. Only the main shares of the kinetic energy are given. A line with no motion named may still stretch bonds.", "The values leave out spin–orbit coupling."], "caution": "The crystal's structure or ground state is in some doubt; see the notes after the results.", "values": {"infrared_active_lines": 16, "strongest_line_cm-1": 86, "its_intensity_km_per_mol": 4192, "total_intensity_km_per_mol": 14899, "highest_polar_longitudinal_frequency_cm-1": 421, "lines": [{"frequency_cm-1": 31, "symmetry": "Eg", "relative_intensity": null, "raman_active": true, "kinetic_energy": "Hf 43%, Ba 43%"}, {"frequency_cm-1": 35, "symmetry": "Eu (⊥ c)", "relative_intensity": 0, "raman_active": false, "kinetic_energy": "Ba 55%, Hf 35%"}, {"frequency_cm-1": 46, "symmetry": "Eg", "relative_intensity": null, "raman_active": true, "kinetic_energy": "Ba 97%"}, {"frequency_cm-1": 56, "symmetry": "Eu (⊥ c)", "relative_intensity": 2, "raman_active": false, "kinetic_energy": "Hf 48%, Ba 46%"}, {"frequency_cm-1": 65, "symmetry": "A2u (∥ c)", "relative_intensity": 0, "raman_active": false, "kinetic_energy": "Ba 77%, Hf 20%"}, {"frequency_cm-1": 66, "symmetry": "Eu (⊥ c)", "relative_intensity": 2, "raman_active": false, "kinetic_energy": "Ba 49%, Hf 36%"}, {"frequency_cm-1": 67, "symmetry": "Eg", "relative_intensity": null, "raman_active": true, "kinetic_energy": "Ba 51%, Hf 40%"}, {"frequency_cm-1": 76, "symmetry": "A1g", "relative_intensity": null, "raman_active": true, "kinetic_energy": "Ba 90%"}, {"frequency_cm-1": 86, "symmetry": "Eu (⊥ c)", "relative_intensity": 100, "raman_active": false, "kinetic_energy": "S 73%, Hf 26%"}, {"frequency_cm-1": 89, "symmetry": "A1g", "relative_intensity": null, "raman_active": true, "kinetic_energy": "Hf 79%"}, {"frequency_cm-1": 92, "symmetry": "Eu (⊥ c)", "relative_intensity": 1, "raman_active": false, "kinetic_energy": "S 92%"}, {"frequency_cm-1": 93, "symmetry": "A2u (∥ c)", "relative_intensity": 1, "raman_active": false, "kinetic_energy": "Ba 49%, Hf 35%, S 16%"}, {"frequency_cm-1": 103, "symmetry": "A1g", "relative_intensity": null, "raman_active": true, "kinetic_energy": "Ba 96%"}, {"frequency_cm-1": 107, "symmetry": "Eg", "relative_intensity": null, "raman_active": true, "kinetic_energy": "S 89%"}, {"frequency_cm-1": 117, "symmetry": "B2u", "relative_intensity": null, "raman_active": false, "kinetic_energy": "S 100%"}, {"frequency_cm-1": 118, "symmetry": "Eu (⊥ c)", "relative_intensity": 32, "raman_active": false, "kinetic_energy": "S 90%"}, {"frequency_cm-1": 120, "symmetry": "Eg", "relative_intensity": null, "raman_active": true, "kinetic_energy": "S 91%"}, {"frequency_cm-1": 123, "symmetry": "Eu (⊥ c)", "relative_intensity": 0, "raman_active": false, "kinetic_energy": "S 98%"}, {"frequency_cm-1": 127, "symmetry": "A2u (∥ c)", "relative_intensity": 4, "raman_active": false, "kinetic_energy": "Hf 59%, Ba 27%"}, {"frequency_cm-1": 132, "symmetry": "A2u (∥ c)", "relative_intensity": 49, "raman_active": false, "kinetic_energy": "S 72%, Hf 24%"}, {"frequency_cm-1": 139, "symmetry": "B1g", "relative_intensity": null, "raman_active": true, "kinetic_energy": "S 100%"}, {"frequency_cm-1": 143, "symmetry": "Eg", "relative_intensity": null, "raman_active": true, "kinetic_energy": "S 100%"}, {"frequency_cm-1": 144, "symmetry": "B2u", "relative_intensity": null, "raman_active": false, "kinetic_energy": "S 100%"}, {"frequency_cm-1": 203, "symmetry": "A2u (∥ c)", "relative_intensity": 0, "raman_active": false, "kinetic_energy": "S 81%, Hf 18%"}, {"frequency_cm-1": 207, "symmetry": "A1g", "relative_intensity": null, "raman_active": true, "kinetic_energy": "S 83%"}, {"frequency_cm-1": 304, "symmetry": "A2u (∥ c)", "relative_intensity": 47, "raman_active": false, "kinetic_energy": "S 96%", "motion": "stretches Hf–S"}, {"frequency_cm-1": 344, "symmetry": "A1g", "relative_intensity": null, "raman_active": true, "kinetic_energy": "S 93%", "motion": "stretches Hf–S"}, {"frequency_cm-1": 350, "symmetry": "Eu (⊥ c)", "relative_intensity": 51, "raman_active": false, "kinetic_energy": "S 96%", "motion": "stretches Hf–S"}, {"frequency_cm-1": 350, "symmetry": "Eg", "relative_intensity": null, "raman_active": true, "kinetic_energy": "S 96%", "motion": "stretches Hf–S"}, {"frequency_cm-1": 354, "symmetry": "Eu (⊥ c)", "relative_intensity": 62, "raman_active": false, "kinetic_energy": "S 96%", "motion": "stretches Hf–S"}, {"frequency_cm-1": 392, "symmetry": "A2u (∥ c)", "relative_intensity": 4, "raman_active": false, "kinetic_energy": "S 95%", "motion": "stretches Hf–S"}, {"frequency_cm-1": 411, "symmetry": "A1g", "relative_intensity": null, "raman_active": true, "kinetic_energy": "S 98%", "motion": "stretches Hf–S"}]}, "structure": {"cell": {"a": 4.962, "c": 35.46}, "sites": [["Ba", "4e", 0, 0, 0.2999], ["Ba", "4e", 0, 0, 0.4322], ["Hf", "2a", 0, 0, 0], ["Hf", "4e", 0, 0, 0.1425], ["S", "4c", 0, 0.5, 0], ["S", "4e", 0, 0, 0.0703], ["S", "4e", 0, 0, 0.2125], ["S", "8g", 0, 0.5, 0.1389]], "relaxed_in": "r²SCAN+rVV10", "starting_structure": "a calculated one from the Materials Project"}, "ground_state": {"method": "r²SCAN+rVV10", "program": "dft", "energy_above_hull_meV_per_atom": 10, "magnetic_order": "none"}, "notes_on_the_results": {"notes": ["The Born charges, as means over directions and each element's atoms, are 2.81 for Ba, 6.94 for Hf and −3.20 for S.", "The remaining notes are on the crystal's structure and ground state.", "At its size, the gap in r²SCAN+rVV10 is typically 20 to 40% too narrow, by our tests, and can be under half the real one."]}, "run_times": {"this_property": ["r²SCAN+rVV10 finite-difference Γ-point phonons with their ground state (17 atoms, 49 k-points): 99 s on 16 vCPUs (AMD EPYC).", "r²SCAN DFPT permittivity and Born charges with their ground state (17 atoms, 49 k-points, 200-point k-mesh for the density and further k-points of its own for the field's response): 68 s on 16 vCPUs (AMD EPYC).", "Together these used 45 vCPU-minutes."]}}